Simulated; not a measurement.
{"formula": "Ca2SnBi4", "space_group": "I4/mmm", "property": "Mössbauer parameters", "of": {"nucleus": "119Sn"}, "method": {"name": "r²SCAN+rVV10", "program": "dft", "known_error": "In our tests its isomer shifts missed 27 measured ones by 0.12 mm/s on average, and its splittings were typically a quarter off, and too large for tin(II)."}, "notes": ["The parameters are for atoms at rest. Velocities are for the γ ray of 23.87 keV. The splitting has the sign of eQVzz, for the excited level's tabulated quadrupole moment Q of −132 mb (Stone, IAEA, INDC(NDS)-0833, 2021).", "The isomer shift is against CaSnO₃ or SnO₂, from the density at the nucleus by a straight line that is fitted to the measured shifts of 27 sites. How well it ranks similar crystals hasn't been tested.", "Spin–orbit coupling is left out, which can move the gradients at and beside Sn and Bi. In our tests it moved some heavy elements' by next to nothing, and Bi's in Bi₂Se₃ by over half."], "structure": {"cell": {"a": 6.815, "c": 9.542}, "sites": [["Ca", "4c", 0, 0.5, 0], ["Sn", "2a", 0, 0, 0], ["Bi", "8f", 0.25, 0.25, 0.25]], "relaxed_in": "r²SCAN+rVV10", "starting_structure": "a calculated one from the Alexandria database"}, "values": {"sites": {"Sn": {"isomer_shift_mm_per_s": 2.81, "quadrupole_splitting_mm_per_s": -0.86, "Vzz_1e21_V_per_m2": 10.4, "asymmetry": 0, "Vzz_axis": "along c"}}}, "ground_state": {"method": "r²SCAN+rVV10", "program": "dft", "energy_above_hull_meV_per_atom": 81, "magnetic_order": "none"}, "notes_on_the_results": {"notes": ["By Löwdin's projections, Sn's valence shell holds 1.68 s and 2.47 p electrons, of which the p orbital along the axis of Vzz holds 0.71 electrons, and the two across it 0.88 each on average. These counts move charge from anions to cations, so they compare only between sites with like neighbours, and to about 0.03 electron. In our tests an imbalance of under 0.2 electron followed the gradient poorly. In a few test crystals an s electron was worth about +3.6 mm/s of shift, and a p electron −0.4."]}, "run_times": {"this_property": ["r²SCAN+rVV10 single point with electric field gradients, 2 runs (7 atoms): 11 s (10×10×10 k-mesh) and 14 s (12×12×12 k-mesh) on 16 vCPUs (AMD EPYC).", "r²SCAN+rVV10 single point (7 atoms, 384 k-points): 23 s on 4 vCPUs (AMD EPYC).", "Together these used 8.2 vCPU-minutes."]}}